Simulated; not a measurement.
{"formula": "Mo", "space_group": "Im-3m", "property": "sound speeds, the Debye temperature, and rough estimates of the thermal conductivity", "method": {"name": "Christoffel's equation for sound, starting from the crystal as relaxed in r²SCAN", "program": "dft", "run_in": "r²SCAN", "by_quantity": ["Debye temperature, longitudinal speed of sound, transverse speed of sound: r²SCAN, from the elastic constants"], "in_general": "The elastic constants, from strained cells in the ground state's own method, give the speeds and the Debye temperature. Cahill's model gives the conductivity of a glass, and Slack's formula a rough one for the crystal, with no scattering calculated and the anharmonicity guessed from Poisson's ratio. In our test on 51 measured crystals, with r²SCAN's elastic constants, Slack's was typically off by a factor of 2.6, either way. The ground state's own program gives the stresses. Our own scripts fit the elastic constants to them, and apply the published formulas."}, "structure": {"cell": {"a": 3.151}, "sites": [["Mo", "2a", 0, 0, 0]], "relaxed_in": "r²SCAN", "starting_structure": "a measured one from the Crystallography Open Database"}, "values": {"longitudinal_sound_speed_of_a_polycrystal_in_km/s": 6.6, "shear_sound_speed_of_a_polycrystal_in_km/s": 3.53, "Debye_mean_of_the_sound_speeds_in_km/s": 3.93, "highest_sound_speed_in_any_direction_in_km/s": 6.97, "lowest_sound_speed_in_any_direction_in_km/s": 3.23, "acoustic_impedance_of_a_polycrystal_in_MRayl": 67.2, "Debye_temperature_from_the_elastic_constants_in_K": 467, "least_lattice_thermal_conductivity_at_300_K_by_Cahill's_model_in_W/(m_K)": 1.03, "lattice_thermal_conductivity_at_300_K_by_Slack's_formula_in_W/(m_K)": null}, "notes_on_the_results": {"notes": ["Sound, from the elastic constants by the DFT code's r²SCAN: in a polycrystal 6.60 km/s lengthwise and 3.53 in shear, from a bulk modulus of 274 GPa, a shear modulus of 127 GPa and a density of 10.19 g/cm³. Its acoustic impedance is 67.2 MRayl.", "The three waves' speeds in km/s are 6.97, 3.23 and 3.23 along a. Over all directions they range from 3.23 to 6.97.", "Debye temperature: 467 K, from a mean speed of 3.93 km/s, which is over the single crystal's directions and weights the slowest waves most.", "Cahill's model gives 1.03 W/(m K) at 300 K for the conductivity that its lattice would have as a glass, which is roughly the least that it could have.", "In r²SCAN it is a metal, whose electrons carry and scatter heat, so Slack's estimate is left out."]}, "run_times": {"this_calculation": ["r²SCAN relaxation in a fixed cell for the elastic constants, 2 runs (1 atom, 30×30×30 k-mesh, 1 step): 20 to 48 s each on 4 vCPUs."]}}